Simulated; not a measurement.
{"formula": "SrZn2Ge2", "space_group": "I4/mmm", "property": "Seebeck coefficient against doping and temperature", "of": {"carriers": "holes"}, "method": {"name": "Boltzmann equation at a constant relaxation time, on HSE06's bands with spin–orbit coupling, as our own script fitted them to its levels and r²SCAN's", "program": "The DFT code and BoltzTraP2 26.3.1", "known_error": "In our tests on five undoped semimetals at 300 K, it had the wrong sign in two, and missed the measured coefficients by 8 to 79 μV/K, while it gave another, Fe₂VAl, a false gap of about 1 eV. In later tests with the DFT code on ScAs and WSi₂, whose bands overlap by over 1 eV, it had the right signs, and missed their small coefficients by up to 7 μV/K. Our only test on a doped crystal whose bands overlap by over 0.1 eV in r²SCAN was Cu₃SbSe₄, which is really a semiconductor, and there it missed measured coefficients by up to 370 μV/K."}, "notes": ["Each mass is that of one parabolic band with as many holes and the same conductivity or Seebeck coefficient. Those are of the holes alone, and count the undoped crystal's own among them.", "The values without an axis are for grains of all orientations side by side.", "While one sign of carrier conducts, the coefficient depends on how the relaxation time changes with energy, and not on its length. The second set of values has scattering in proportion to the density of states, which in doped crystals missed measurements by more, nearly always falling short, and sometimes had the wrong sign. Among undoped semimetals it had the measured sign in CoSi, NbP, NbAs, TaAs and ScAs, but on r²SCAN's bands not in Fe₂VAl.", "Doping only moves the Fermi level in the static crystal's bands, which is crude at 10²¹ per cm³. Phonon drag and polarons are left out, and whether the crystal can be so doped or so heated isn't calculated."], "caution": "Some of these results are doubtful; see the notes after them.", "structure": {"cell": {"a": 4.394, "c": 10.498}, "sites": [["Sr", "2a", 0, 0, 0], ["Zn", "4d", 0, 0.5, 0.25], ["Ge", "4e", 0, 0, 0.3794]], "relaxed_in": "r²SCAN", "starting_structure": "a calculated one from the Materials Project"}, "values": {"seebeck_coefficient_microvolt_per_K": null}, "ground_state": {"method": "r²SCAN", "program": "dft", "energy_above_hull_meV_per_atom": 0, "magnetic_order": "none"}, "notes_on_the_results": {"notes": ["The interpolation misses further points by about 27 meV, which is more than our check allows. So the figures are only a guide, and aren't counted as this crystal's values.", "The bands are r²SCAN's, corrected by a fit to HSE06's own levels at 67 k-points. Near the edges the fit misses a point that is left out of it by about 16 meV, on average.", "The bands have an overlap of 0.90 eV, against an overlap of 0.86 eV in r²SCAN with spin–orbit coupling. A narrow gap or an overlap can change much with the method, and these results with it.", "Within 0.3 eV of their top, the valence bands have maxima at a point near k = (0.35, 0, 1) (4 valleys), at a point near k = (0.31, 0.04, 1) (8 valleys, 0.03 eV lower), at a point near k = (0.25, 0.07, 0.95) (8 valleys, 0.13 eV lower), at the zone-boundary point k = (0, 0, 1) (one valley, 0.15 eV lower) and further off at other points. Here k is in the reciprocal axes of the conventional cell. Valleys with a barrier of under 15 meV between them count as one.", "BoltzTraP2 interpolated the bands from 756 k-points that symmetry leaves distinct, and misses further points in and around the overlap by about 27 meV.", "If the real crystal has a gap, even HSE06 may leave it too narrow or closed, since the structure was relaxed without one, which can move the bonds that set it.", "The undoped crystal's own electrons and holes change the coefficient by 10 μV/K or more up to 10²¹ per cm³ at 300 K, up to 10²¹ at 600 K and up to 10²¹ at 900 K, and the second set's often at heavier doping and lower temperature too. Those values hang on the overlap, and on giving electrons and holes the same relaxation time.", "The undoped values hang on the overlap, and the coefficient above all on the assumption that electrons and holes have the same relaxation time.", "The highest power factor is sought among the dopings of 10¹⁷ to 10²¹ per cm³ that give the coefficient the carriers' own sign, and leave the Fermi level within 0.5 eV of the overlap. At 300, 600 and 900 K its coefficient is under 100 μV/K in size, so the carriers' own conduction of heat would leave a poor thermoelectric."]}, "run_times": {"this_property": ["r²SCAN+SOC single point with band energies, 10 runs (5 atoms, 512 k-points): from 7 s (bands at 12 k-points) to 15 s (bands at 129 k-points) on 16 vCPUs (AMD EPYC), summing to 1.9 min.", "r²SCAN+SOC single point with band energies (5 atoms, 512 k-points, bands at 4 k-points): 15 s on 4 vCPUs (AMD EPYC).", "Gaussian-process model of a hybrid's correction to the bands, 4 runs: 1 to 2 s each on 4 vCPUs, summing to 7 s.", "HSE06+SOC single point with band energies, 3 runs (5 atoms, 75 k-points, light settings): from 4.4 min (bands at 17 k-points) to 5.7 min (bands at 21 k-points) on 16 vCPUs (AMD EPYC), summing to 15 min.", "BoltzTraP2, band interpolation and Boltzmann transport (5 atoms, 6 bands, 756 irreducible k-points): 28 s on 4 vCPUs (AMD EPYC).", "BoltzTraP2, band interpolation and search for valleys (5 atoms, 6 bands, 756 irreducible k-points): 25 s on 4 vCPUs (AMD EPYC).", "Together these used 4.5 vCPU-hours."]}}